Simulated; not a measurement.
{"formula": "CsRb3Se2", "space_group": "Pmc2_1", "property": "Bader charges", "method": {"name": "r²SCAN+rVV10, with Bader's analysis of the density", "program": "our DFT code", "known_error": "In our tests on over 100 crystals, our DFT code's and VASP's mean charges of an element differed by 0.01 e in the median, and by about 0.3 e at most, in perchlorates, where our DFT code's match a calculation with all the electrons."}, "notes": ["A Bader charge is not an oxidation state: in a salt it's usually smaller, and in an alloy it also counts how the atoms share the space.", "Our own script averages the atoms' charges, and gives any maximum of the density on a bond between two like atoms of a non-metal or metalloid to those atoms.", "The remaining notes are on the crystal's structure and ground state.", "The gap in r²SCAN+rVV10 is typically 20 to 30% too narrow, by our tests."], "structure": {"cell": {"a": 5.334, "b": 10.258, "c": 8.539}, "sites": [["Cs", "2a", 0, 0.0663, 0], ["Rb", "2a", 0, 0.3259, 0.375], ["Rb", "2b", 0.5, 0.1758, 0.6795], ["Rb", "2b", 0.5, 0.4289, 0.0497], ["Se", "2a", 0, 0.362, 0.7722], ["Se", "2b", 0.5, 0.1443, 0.2797]], "relaxed_in": "r²SCAN+rVV10", "starting_structure": "a calculated one from the Alexandria database"}, "values": {"mean_charges_e": {"Cs": 0.73, "Rb": 0.76, "Se": -1.5}, "mean_basin_volumes_Å3": {"Cs": 40.6, "Rb": 30.6, "Se": 50.6}}, "ground_state": {"method": "r²SCAN+rVV10", "program": "our DFT code", "energy_above_hull_meV_per_atom": 2, "magnetic_order": "none"}, "run_times": {"this_property": ["Our DFT code, r²SCAN+rVV10 single point with Bader charges (12 atoms, 90 k-points): 69 s on 4 vCPUs (Intel Xeon)."]}}